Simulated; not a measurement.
{"property": "binding of a point defect to a dislocation", "host": "AlAs", "host_structure": "zinc-blende", "dislocation": "90° Shockley partial", "burgers_vector": "1/6⟨112⟩, 2.32 Å long", "line": "⟨110⟩", "glide_plane": "{111}", "core": "Al core", "form": "glide set, with the double-period reconstruction", "defect": "N in place of As", "series": ["Substitutes for As, and its vacancy, at the 90° Shockley partial (Al core; double period) in AlAs, by defect", "N in place of As at the dislocations of AlAs, by dislocation"], "definition": "The defect's energy in the perfect crystal less that at its best place found at the core, each over the same cell without it, so that a positive value means attraction. The defect is defined by the atoms added and removed, and may take any shape. The main value has the Fermi level at the middle of each method's own gap, and on each side the charge that HSE06 makes stable there, among those found. The cores' own bands keep their filling.", "cell": "A periodic cell of 576 atoms, 16.1 Å long along the line, has two straight dislocations of opposite sign, joined by a ribbon of intrinsic stacking fault. Each lies 20 Å from the nearest other, and the cell was strained to cancel its mean stress, except along the line. The two cores are chemically unlike, and can carry opposite charges, which shifts each one's electrostatic potential. One dislocation takes the defect.", "method": "Plane-wave PAW DFT in our DFT code, at 0 K, with no vibrations or spin–orbit coupling. Every run has a cutoff of 330 eV (the middle of its fade, and below the program's default for many elements), with our DFT code's larger frozen core for As, and Gaussian smearing of 0.01 eV. r²SCAN relaxed the structures, at its own lattice. The values in HSE06 and a dielectric-dependent r²SCAN hybrid (12.1% exact exchange, which is 1/ε∞ in r²SCAN) are single points on those. Each supercell's energy follows our DFT code's search for lower electronic states, magnetic ones included. The reference is a perfect supercell of 576 atoms with the same length along the line. Forces are under 0.02 eV/Å, at the k-point (¼, ¼, ¼). Charged cells have Kumagai and Oba's correction, with r²SCAN's static permittivity (a mean of 10.3), and the two cells are aligned by the potential at the atoms farthest from the cores. A charge counts only where our own test finds its carriers bound to the defect, and not spread through the cell or along a core. A carrier that only a hybrid's own relaxation would trap is missed.", "search": "At the core the learned potential PET-MAD made 64 relaxations, from unlike sites and from random leaps. At each charge of the main search another learned potential relaxed 44 starts. DFT relaxed 28 structures: the lowest of those and some sites picked for their strain or bonding, and at other charges its own lowest and some with a bond opened. The perfect crystal was searched likewise, with 4 in DFT.", "known_errors": "This kind of calculation missed its small check against measurements. In Si, r²SCAN binds neutral O 44% and neutral B 90% more strongly than measured, and neutral Au 53% more weakly, though measurements average over sites. A weaker check of sites, mostly against images of nitride alloys, passed with 9 of 10: in eight cases in GaN, AlN and diamond (four from one experiment) r²SCAN puts the solute on the observed side of the core, as its size alone would, and in GaN it picks the dislocation that gathers more Al, but not the one that gathers more Mg. Binding energies in other hosts, and the charge levels, are unchecked. In 15 repeats, a cell with 1.8 times the atoms changed r²SCAN's binding by 0.025 eV (3%) on average, and by up to 0.08 eV (20%) for a charged dopant in GaAs. In 5, a longer line changed it by 0.016 eV (1%) on average. In 29 random cases, two searches from different seeds, one twice as wide and neither with exchanges of atoms, gave main values within 0.05 eV in 25. For a vacancy and an interstitial in SiC they differed by 0.6 and 0.7 eV (19 and 66%). In 6 cases the energy at some charge differed by over 0.1 eV, so the other charges and the levels are less sure. On 67 bindings in 14 semiconductors, r²SCAN in VASP differed by 0.024 eV (2%) on average, and at most by 0.18 eV (43%), for Cu in InP. That leaves out five in which VASP ended in another spin state, and those in which it gave no value. In 58 tests of r²SCAN, PBEsol and RPBE on small cells, these settings gave forces within 0.5% of those at 600 eV with the default cores.", "charge": {"at_the_core": 0, "in_the_perfect_crystal": 0}, "binding_energy_eV": {"r²SCAN": 0.8, "HSE06": 0.81, "dielectric-dependent r²SCAN hybrid": 0.83}, "by_charge": {"+3": {"r²SCAN at the core": "4 Al at 1.93–2.04 Å, 1.0 μB, but not stable while the clean core is neutral, so the core itself may hold these carriers", "r²SCAN in the perfect crystal": "not calculated"}, "+2": {"r²SCAN at the core": "4 Al at 1.94–2.03 Å, 0.0 μB", "r²SCAN in the perfect crystal": "leaves holes in a band"}, "+1": {"r²SCAN at the core": "4 Al at 1.96–2.02 Å, 1.0 μB", "r²SCAN in the perfect crystal": "not calculated"}, "0": {"r²SCAN at the core": "4 Al at 1.96–2.03 Å, 0.0 μB", "r²SCAN in the perfect crystal": "4 Al at 2.02–2.03 Å, 0.0 μB", "binding_eV": {"r²SCAN": 0.8, "HSE06": 0.81}}, "−2": {"r²SCAN at the core": "changes the other dislocation's bonds, probably by passing carriers to it", "r²SCAN in the perfect crystal": "leaves electrons in a band"}}, "charge_levels": {"about": "Transitions between the charges that count, in eV above the perfect crystal's valence edge, so with no shallow, hydrogen-like ones. HSE06 has only the charges that r²SCAN makes stable, or nearly so, in or near its gap, at the core or in the crystal. The core's are given only within the window in which the clean core stays neutral, as judged by the clean array's bands and by opening a bond to trap two carriers. Here it's narrowed by a deeper trap, which separate runs found by relaxing a guest's charged form without the guest.", "r²SCAN": {"crystal's_gap": 1.81, "in_the_perfect_crystal": "none found", "window": [0.81, 1.29], "binding_eV_with_the_Fermi_level_at_the_window's_ends": [0.8]}, "HSE06": {"crystal's_gap": 2.09, "in_the_perfect_crystal": "none found", "window": [0.97, 1.68], "at_the_core": {"+2/0": 1.01}, "binding_eV_with_the_Fermi_level_at_the_window's_ends": [0.9, 0.81]}}, "by_place": {"about": "r²SCAN's binding at each unlike place that it relaxed, with the charge 0 there and in the perfect crystal. It leaves out 2 where the defect didn't hold that charge or the other dislocation changed, which may be lower.", "columns": ["x from the core's middle (Å)", "y", "the clean site's volume (% over the crystal's)", "nearest atoms", "binding (eV)"], "rows": [[-3.5, 3.1, -2.7, "4 Al at 1.96–2.03 Å", 0.8], [3.2, 3.1, -3.3, "4 Al at 1.95–2.02 Å", 0.75], [4.1, -0.4, -3.1, "4 Al at 1.96–2.02 Å", 0.57], [0.7, -0.3, 1.4, "4 Al at 1.97–2.09 Å", 0.23], [-10.6, -10.2, 0.1, "4 Al at 2.02–2.03 Å", -0.01, "between the dislocations"], [-3.1, -3.8, 8.1, "3 Al at 1.87–1.88 Å", -0.76], [1.1, -3.6, 4.6, "4 Al at 2.00–2.14 Å", -0.88]]}, "structures_in_r²SCAN": {"about": "Of the main states. Atoms are given in Å from the guest, with z along the line, and at the core y normal to {111}. The crystal's nearest neighbours are 2.46 Å apart. A Löwdin charge depends on its basis, and suits only a comparison of the two places.", "clean_core": {"period_ang": 8.03, "in_8.03_ang_of_line": {"rings_of_3_4_5_or_7_atoms": {"5": 4, "7": 8}, "atoms_without_their_four_usual_neighbours": {"Al bonded to 1 Al and 3 As": 4}}, "shortest_and_longest_bonds_ang": {"Al–As": [2.4, 2.6], "Al–Al": [2.57, 2.58]}, "least_and_greatest_bond_angle_deg": [92, 136]}, "at_the_core": {"ang_from_the_core's_middle": 4.7, "side": "the extra half-plane's (compressed)", "clean_site's_Voronoi_volume_percent_over_the_crystal's": -2.7, "clean_site's_neighbours": {"Al": 4}, "nearest_atoms": "4 Al at 1.96–2.03 Å", "ang_off_its_site": 0.07, "host_atoms_that_moved_over_0.3_bonds": 0, "Lowdin_charge_e": -0.96, "moment_added_to_the_cell_muB": 0.0, "atoms": ["N 0.00 0.00 0.00", "Al -0.91 0.57 1.64", "Al -0.89 0.55 -1.66", "Al 1.90 0.55 -0.03", "Al 0.38 -1.98 0.18", "As 2.19 3.04 -0.07", "As -1.14 3.03 1.93", "As -3.24 -0.18 -1.95", "As -1.14 3.02 -1.99", "As -3.26 -0.18 1.93", "As -0.57 -3.29 -1.81", "Al 2.71 -2.32 1.31", "As 3.32 -0.03 1.89", "As 3.25 -0.15 -2.03", "As 0.02 -0.17 3.85", "As 0.01 -0.17 -3.90", "As -0.80 -3.36 1.96"]}, "in_the_perfect_crystal": {"nearest_atoms": "4 Al at 2.02–2.03 Å", "ang_off_its_site": 0.0, "host_atoms_that_moved_over_0.3_bonds": 0, "Lowdin_charge_e": -0.94, "moment_added_to_the_cell_muB": 0.0, "relaxation_volume_from_the_cell's_pressure_ang3": -34.7, "atoms": ["N 0.00 0.00 0.00", "Al 0.00 -2.02 0.00", "Al 1.91 0.67 0.00", "Al -0.95 0.67 1.66", "Al -0.95 0.67 -1.66", "As 3.36 0.00 -1.94", "As 1.11 -3.17 -1.94", "As -1.12 3.16 -1.95", "As 3.36 0.00 1.94", "As 1.11 -3.17 1.94", "As -1.12 3.16 1.95", "As -3.35 0.00 -1.95", "As -3.35 0.00 1.95", "As 2.24 3.16 0.00", "As -2.23 -3.17 0.00", "As -0.01 0.00 -3.90", "As -0.01 0.00 3.90"]}}, "run_times": ["r²SCAN relaxation of the host alone in the dipole's cell, with a search for lower electronic states, in our DFT code (576 atoms): 30 s on one H100.", "a search of a defect's sites and shapes, with the learned potential PET-MAD, 2 runs (576 atoms): 188 to 358 s each on 16 vCPUs (AMD EPYC).", "r²SCAN relaxation of the defect in the dipole's cell, with a search for lower electronic states, in our DFT code, 28 runs (576 atoms): 30 to 167 s each on one H100.", "relaxations with a learned potential, and not DFT, 8 runs (576 atoms): 4 to 11 s each on one shared H100.", "r²SCAN relaxation of the host after the guest has left, in the dipole's cell, with a search for lower electronic states, in our DFT code, 6 runs (576 atoms): 29 to 50 s each on one H100.", "HSE06 single point of the defect in the dipole's cell, with a search for lower electronic states, in our DFT code, 4 runs (576 atoms): 53 to 55 s each on one H100.", "HSE06 single point of the host alone in the dipole's cell, with a search for lower electronic states, in our DFT code (576 atoms): 49 s on one H100.", "r²SCAN relaxation of carriers that the clean core traps, in the dipole's cell, with a search for lower electronic states, in our DFT code, 2 runs (576 atoms): 29 to 52 s each on one H100.", "HSE06 single point of carriers that the clean core traps, in the dipole's cell, with a search for lower electronic states, in our DFT code (576 atoms): 49 s on one H100.", "dielectric-dependent r²SCAN hybrid single point of the defect in the dipole's cell, with a search for lower electronic states, in our DFT code (576 atoms): 74 s on one H100.", "dielectric-dependent r²SCAN hybrid single point of the host alone in the dipole's cell, with a search for lower electronic states, in our DFT code (576 atoms): 77 s on one H100.", "r²SCAN relaxation of the host alone in the perfect supercell, with a search for lower electronic states, in our DFT code (576 atoms): 24 s on one H100.", "r²SCAN relaxation of the defect in the perfect supercell, with a search for lower electronic states, in our DFT code, 4 runs (576 atoms): 28 to 41 s each on one H100.", "HSE06 single point of the defect in the perfect supercell, with a search for lower electronic states, in our DFT code (576 atoms): 51 s on one H100.", "HSE06 single point of the host alone in the perfect supercell, with a search for lower electronic states, in our DFT code (576 atoms): 50 s on one H100.", "dielectric-dependent r²SCAN hybrid single point of the defect in the perfect supercell, with a search for lower electronic states, in our DFT code (576 atoms): 73 s on one H100.", "dielectric-dependent r²SCAN hybrid single point of the host alone in the perfect supercell, with a search for lower electronic states, in our DFT code (576 atoms): 72 s on one H100."]}